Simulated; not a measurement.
{"formula": "GaAl4Sb5", "space_group": "Imm2", "property": "surface energy and band edges", "of": {"face": "(0 1 0)", "termination": "AlSb, with AlSb at 2.18 Å and GaSb at 4.34 Å beneath it as cut"}, "method": {"name": "r²SCAN+rVV10 on a slab, with HSE06 for the band edges that are marked so", "program": "dft", "known_error": "In our tests on ten faces, ionisation energies were on average 0.4 eV off in HSE06 and 0.8 in r²SCAN, and up to 1.1 and 1.7 too low (MgO), and seven faces' affinities 0.3 and 0.4 eV off on average, and up to 0.9 and 1.2; the surface energy is untested."}, "notes": ["The band edges are the crystal's own, and leave out the face's states in the gap.", "The cut breaks 7.5 Al–Sb (2.67 Å) bonds per nm², for the two new faces together.", "The slab is bare and stoichiometric. A learned potential (PET-OMat) chose its cut and starting positions, from which r²SCAN+rVV10 relaxed it, with its middle held. A reconstruction may have been missed.", "The remaining notes are on the crystal's structure and ground state.", "The gap in r²SCAN+rVV10 is typically 20 to 30% too narrow, by our tests.", "With spin–orbit coupling a gap in r²SCAN+rVV10 is usually too narrow, so it needn't be nearer the real one than the gap without."], "structure": {"cell": {"a": 4.35, "b": 21.729, "c": 6.142}, "sites": [["Ga", "2a", 0, 0, 0], ["Al", "4d", 0, 0.1996, 0.0005], ["Al", "4d", 0, 0.4004, 0.0001], ["Sb", "2b", 0, 0.5, 0.7476], ["Sb", "4d", 0, 0.0994, 0.7503], ["Sb", "4d", 0, 0.2999, 0.7506]], "relaxed_in": "r²SCAN+rVV10", "starting_structure": "a calculated one from the Materials Project", "slab": {"atoms": 20, "thickness_A": 21.7, "surface_cell": {"a": 4.35, "b": 6.14, "gamma": 90.0}}}, "values": {"surface_energy_J_per_m2": 0.76, "ionisation_energy_eV": 4.97, "electron_affinity_eV": 3.7, "ionisation_energy_hse06_eV": 5.12, "electron_affinity_hse06_eV": 3.52, "gap_at_face_eV": 0.86, "empty_surface_states_below_conduction_bottom_eV": 0.41, "tensile_surface_stress_averaged_over_directions_N_per_m": 0.6, "outer_atoms_move_out_from_slab_middle_A": {"Al": -0.52, "Sb": 0.25}}, "ground_state": {"method": "r²SCAN+rVV10", "program": "dft", "energy_above_hull_meV_per_atom": 1, "magnetic_order": "none"}, "notes_on_the_results": {"notes": ["The values leave out spin–orbit coupling, which takes the crystal's gap from 1.28 to 1.06 eV, and can move both band edges.", "Another cut of this face gives 0.72 J/m², as the mean of its two sides."]}, "run_times": {"this_property": ["The learned potential PET-OMat, first guess at the structure, which DFT may not use (10 atoms): 8 s on 4 vCPUs (Intel Xeon).", "The learned potential PET-OMat, screening and relaxations of candidate slabs, 3 runs (at most 128 atoms): from 67 s (1 face) to 3.6 min (14 faces) on 16 vCPUs, summing to 6.5 min.", "r²SCAN+rVV10 single point (20 atoms, 20 k-points, cell with vacuum): 13 s on 16 vCPUs (AMD EPYC).", "r²SCAN+rVV10 single point, 6 runs: from 10 s (10 atoms, 60 k-points) to 61 s (20 atoms, 35 k-points, cell with vacuum) on 4 vCPUs, summing to 2.5 min.", "r²SCAN+rVV10 relaxation in a fixed cell, 3 runs (cell with vacuum, 4 steps): from 22 s (10 atoms, 12 k-points) to 67 s (20 atoms, 24 k-points) on 4 vCPUs (Intel Xeon 6975P-C), summing to 1.9 min.", "r²SCAN+rVV10 single point with band energies, 2 runs: 14 s (10 atoms, 64 k-points, bands at 1 k-point) and 82 s (20 atoms, 35 k-points, bands at 26 k-points, cell with vacuum) on 4 vCPUs (Intel Xeon 6975P-C).", "r²SCAN+rVV10 single point with band energies, 3 runs (cell with vacuum): from 33 s (20 atoms, 35 k-points, bands at 26 k-points) to 17 min (80 atoms, 35 k-points, bands at 17 k-points) on 16 vCPUs (Intel Xeon), summing to 24 min.", "HSE06 single point with band energies (10 atoms, 64 k-points, bands at 5 k-points): 39 s on 16 vCPUs (AMD EPYC).", "r²SCAN+rVV10 single point, 4 runs (10 atoms): from 12 s (12 k-points, cell with vacuum) to 64 s (120 k-points) on 4 vCPUs (Intel Xeon), summing to 1.9 min.", "r²SCAN+rVV10 single point, 25 runs: from 15 s (20 atoms, 30 k-points) to 8.6 min (80 atoms, 35 k-points, cell with vacuum) on 16 vCPUs (Intel Xeon), summing to 74 min.", "HSE06 single point, 6 runs (cell with vacuum): from 14 s (10 atoms, 12 k-points) to 22 min (60 atoms, 6 k-points) on 16 vCPUs (Intel Xeon), summing to 39 min.", "r²SCAN+rVV10 relaxation in a fixed cell, 12 runs (cell with vacuum): from 24 s (20 atoms, 24 k-points, 5 steps) to 38 min (80 atoms, 20 k-points, 20 steps) on 16 vCPUs (Intel Xeon), summing to 85 min.", "r²SCAN+rVV10 single point with band energies (10 atoms, 25 k-points, bands at 1 k-point): 6 s on 4 vCPUs (Intel Xeon 6975P-C).", "Together these used 62 vCPU-hours.", "These runs were for 7 cuts of its faces together."]}}